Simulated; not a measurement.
{"material": "amorphous Mg₀.₈Al₀.₂O₀.₆₇N₀.₂₉ on GaN", "family": "amorphous insulators on GaN and silicon carbide", "design": {"channel": "GaN", "host": "Mg", "guest": "Al", "share": 0.2, "nitrogen": 0.3}, "what": "one periodic stack of amorphous Mg₀.₈Al₀.₂O₀.₆₇N₀.₂₉ and GaN(0001), with two interfaces", "formula": "Al15Ga120Mg59H18N143O56", "method": "Quenched from the melt with the learned potential PET-MAD, and partly relaxed in r²SCAN with the channel's inner planes held. The barriers use this stack's line-up, HSE06 edges for the channel, and dielectric-dependent PBE0 edges for the vibrating glass. The channel is two mirrored halves, whose backs are capped with hydrogen and face each other across a gap.", "check_against_measurements": {"summary": "Barriers for holes were compared with 18 photoemission values from three groups, mostly of simple oxides on GaN. A change of insulator within one group's values was 0.63 eV off, against 1.03 eV for predicting no change, but among the metal oxides alone it was hardly better than predicting no change. Barriers for electrons failed the same check (1.6 eV off, no better than no change), and oxynitrides, the interface's own dipole and the other properties are unchecked.", "properties": {"barrier for holes": {"bar": "missed, with an error in a change of 0.63 eV, where 0.5 was allowed and predicting no change gives 1.03", "least_change_taken_as_resolved": "0.65 eV"}}, "failed": {"barrier for electrons": "an error in a change of 1.63 eV, against a bar of 0.50 and 1.60 for predicting no change"}}, "known_limit": "Against 12 measured cases on GaN and SiC, ten of this method's conduction edges were within about 0.8 eV, as often high as low. MgO's was about 3 eV too low, and that of an oxide of Al and Ti 1.5 eV too high. So a change in the barrier for electrons between insulators was no better than predicting none.", "caveats": ["By our own rule, a cell is partly crystallised if its cations' strongest Bragg peak is over half a perfect crystal's. Glassy ones have 0.15 to 0.4 of it, and some lie between.", "The hybrid's gaps of these glasses can miss those of real films by about 2 eV either way. Silica's is 9.9 eV against a measured 8.9 (Afanas'ev and Stesmans, 2000), and MgO's barriers on GaN are 2.3 eV for holes and 0.1 for electrons, against a measured 1.2 and 2.8 (Supardan and colleagues, 2019)."], "why_null": "On GaN, this method put the conduction edge about 3 eV too low for MgO, and 1.5 eV too high for an oxide of Al and Ti, so it gives no barrier for electrons for insulators like those.", "against_photoemission": "This very pair wasn't compared. In the check's MgO on GaN, the insulator's conduction edge over the channel's valence edge is 2.91 eV below one group's measured value, and the barrier for holes is 1.12 eV above one group's measured value. Nitrogen moves the valence edge, and this design may miss by another amount.", "quench_ps": 13.8, "partly_crystallised": false, "strongest_bragg_peak_of_the_cations": 0.285, "barriers_ev": {"electrons": null, "holes": -0.015}, "r2scan_gap_at_one_k_point_ev": 1.474, "largest_force_left_ev_angstrom": 0.123, "structure_from_learned_potential": {"lattice_angstrom": [[9.567, 5.524, 0.0], [-9.567, 5.524, 0.0], [0.0, 0.0, 48.173]], "sites_fractional": [["Ga", 0.0109, 0.5097, 0.5824], ["Ga", 0.176, 0.8398, 0.5835], ["Ga", 0.0043, 0.0051, 0.5815], ["Ga", 0.1685, 0.3348, 0.5837], ["Ga", 0.3405, 0.6719, 0.5838], ["Ga", 0.338, 0.1727, 0.5842], ["Ga", 0.5064, 0.5069, 0.5826], ["Ga", 0.6732, 0.8414, 0.5834], ["Ga", 0.5031, 0.0018, 0.5804], ["Ga", 0.6716, 0.3399, 0.58], ["Ga", 0.8383, 0.672, 0.5829], ["Ga", 0.8397, 0.1748, 0.5797], ["N", 0.1762, 0.6767, 0.5686], ["N", 0.3368, 0.0061, 0.5692], ["N", 0.17, 0.1709, 0.5696], ["N", 0.3354, 0.5004, 0.5702], ["N", 0.506, 0.8363, 0.5684], ["N", 0.5029, 0.3385, 0.5689], ["N", 0.6727, 0.673, 0.5695], ["N", 0.8402, 0.0067, 0.5685], ["N", 0.6709, 0.1713, 0.5683], ["N", 0.8403, 0.5075, 0.5688], ["N", 0.0068, 0.8387, 0.5706], ["N", 0.0077, 0.3402, 0.5687], ["Ga", 0.1685, 0.6684, 0.5286], ["Ga", 0.3331, 0.0006, 0.5287], ["Ga", 0.1675, 0.1678, 0.5288], ["Ga", 0.3333, 0.5001, 0.5292], ["Ga", 0.5004, 0.8328, 0.5285], ["Ga", 0.4996, 0.3338, 0.5285], ["Ga", 0.6673, 0.6674, 0.5288], ["Ga", 0.8336, 0.9999, 0.5282], ["Ga", 0.6668, 0.167, 0.5278], ["Ga", 0.8348, 0.5014, 0.5284], ["Ga", 0.0012, 0.8337, 0.5289], ["Ga", 0.0019, 0.3348, 0.5283], ["N", 0.0, 0.5, 0.5152], ["N", 0.1667, 0.8333, 0.5152], ["N", 0.0, 0.0, 0.5152], ["N", 0.1667, 0.3333, 0.5152], ["N", 0.3333, 0.6667, 0.5152], ["N", 0.3333, 0.1667, 0.5152], ["N", 0.5, 0.5, 0.5152], ["N", 0.6667, 0.8333, 0.5152], ["N", 0.5, 0.0, 0.5152], ["N", 0.6667, 0.3333, 0.5152], ["N", 0.8333, 0.6667, 0.5152], ["N", 0.8333, 0.1667, 0.5152], ["Ga", 0.0, 0.5, 0.4746], ["Ga", 0.1667, 0.8333, 0.4746], ["Ga", 0.0, 0.0, 0.4746], ["Ga", 0.1667, 0.3333, 0.4746], ["Ga", 0.3333, 0.6667, 0.4746], ["Ga", 0.3333, 0.1667, 0.4746], ["Ga", 0.5, 0.5, 0.4746], ["Ga", 0.6667, 0.8333, 0.4746], ["Ga", 0.5, 0.0, 0.4746], ["Ga", 0.6667, 0.3333, 0.4746], ["Ga", 0.8333, 0.6667, 0.4746], ["Ga", 0.8333, 0.1667, 0.4746], ["N", 0.1667, 0.6667, 0.4613], ["N", 0.3333, 1.0, 0.4613], ["N", 0.1667, 0.1667, 0.4613], ["N", 0.3333, 0.5, 0.4613], ["N", 0.5, 0.8333, 0.4613], ["N", 0.5, 0.3333, 0.4613], ["N", 0.6667, 0.6667, 0.4613], ["N", 0.8333, 1.0, 0.4613], ["N", 0.6667, 0.1667, 0.4613], ["N", 0.8333, 0.5, 0.4613], ["N", 0.0, 0.8333, 0.4613], ["N", 1.0, 0.3333, 0.4613], ["Ga", 0.1667, 0.6667, 0.4207], ["Ga", 0.3333, 1.0, 0.4207], ["Ga", 0.1667, 0.1667, 0.4207], ["Ga", 0.3333, 0.5, 0.4207], ["Ga", 0.5, 0.8333, 0.4207], ["Ga", 0.5, 0.3333, 0.4207], ["Ga", 0.6667, 0.6667, 0.4207], ["Ga", 0.8333, 1.0, 0.4207], ["Ga", 0.6667, 0.1667, 0.4207], ["Ga", 0.8333, 0.5, 0.4207], ["Ga", 0.0, 0.8333, 0.4207], ["Ga", 1.0, 0.3333, 0.4207], ["N", 0.0, 0.5, 0.4074], ["N", 0.1667, 0.8333, 0.4074], ["N", 0.0, 0.0, 0.4074], ["N", 0.1667, 0.3333, 0.4074], ["N", 0.3333, 0.6667, 0.4074], ["N", 0.3333, 0.1667, 0.4074], ["N", 0.5, 0.5, 0.4074], ["N", 0.6667, 0.8333, 0.4074], ["N", 0.5, 0.0, 0.4074], ["N", 0.6667, 0.3333, 0.4074], ["N", 0.8333, 0.6667, 0.4074], ["N", 0.8333, 0.1667, 0.4074], ["Ga", 0.0, 0.5, 0.3668], ["Ga", 0.1667, 0.8333, 0.3668], ["Ga", 0.0, 0.0, 0.3668], ["Ga", 0.1667, 0.3333, 0.3668], ["Ga", 0.3333, 0.6667, 0.3668], ["Ga", 0.3333, 0.1667, 0.3668], ["Ga", 0.5, 0.5, 0.3668], ["Ga", 0.6667, 0.8333, 0.3668], ["Ga", 0.5, 0.0, 0.3668], ["Ga", 0.6667, 0.3333, 0.3668], ["Ga", 0.8333, 0.6667, 0.3668], ["Ga", 0.8333, 0.1667, 0.3668], ["N", 0.1667, 0.6667, 0.3535], ["N", 0.3333, 1.0, 0.3535], ["N", 0.1667, 0.1667, 0.3535], ["N", 0.3333, 0.5, 0.3535], ["N", 0.5, 0.8333, 0.3535], ["N", 0.5, 0.3333, 0.3535], ["N", 0.6667, 0.6667, 0.3535], ["N", 0.8333, 1.0, 0.3535], ["N", 0.6667, 0.1667, 0.3535], ["N", 0.8333, 0.5, 0.3535], ["N", 0.0, 0.8333, 0.3535], ["N", 1.0, 0.3333, 0.3535], ["H", 0.3333, 1.0, 0.3323], ["H", 0.1667, 0.1667, 0.3323], ["H", 0.3333, 0.5, 0.3323], ["H", 0.5, 0.8333, 0.3323], ["H", 0.6667, 0.6667, 0.3323], ["H", 0.6667, 0.1667, 0.3323], ["H", 0.8333, 0.5, 0.3323], ["H", 0.0, 0.8333, 0.3323], ["H", 1.0, 0.3333, 0.3323], ["Ga", 0.9994, 0.4968, 0.0001], ["Ga", 0.1726, 0.833, 0.0021], ["Ga", 0.0025, 0.0003, 0.9992], ["Ga", 0.1726, 0.3348, 0.9957], ["Ga", 0.3364, 0.6673, 0.003], ["Ga", 0.3329, 0.162, 0.0012], ["Ga", 0.5064, 0.5073, 1.0], ["Ga", 0.6655, 0.8513, 1.0], ["Ga", 0.5158, 0.9974, 0.0009], ["Ga", 0.6734, 0.3366, 0.9999], ["Ga", 0.8401, 0.6744, 0.997], ["Ga", 0.8186, 0.1494, 0.0006], ["N", 0.1648, 0.6617, 0.0141], ["N", 0.3444, 0.0007, 0.0131], ["N", 0.1686, 0.1675, 0.0125], ["N", 0.3348, 0.4975, 0.0133], ["N", 0.4978, 0.8298, 0.0168], ["N", 0.5028, 0.3347, 0.0117], ["N", 0.6721, 0.6786, 0.0114], ["N", 0.8401, 0.9996, 0.0144], ["N", 0.669, 0.173, 0.0149], ["N", 0.8356, 0.5047, 0.0126], ["N", 0.0061, 0.8367, 0.0132], ["N", 0.9954, 0.3243, 0.0106], ["Ga", 0.1662, 0.6657, 0.0544], ["Ga", 0.3354, 0.0002, 0.054], ["Ga", 0.1662, 0.1671, 0.0533], ["Ga", 0.3331, 0.4987, 0.0537], ["Ga", 0.5, 0.8328, 0.0557], ["Ga", 0.5007, 0.3338, 0.0534], ["Ga", 0.668, 0.6691, 0.0529], ["Ga", 0.8345, 0.9997, 0.0545], ["Ga", 0.6671, 0.1679, 0.0548], ["Ga", 0.8338, 0.5012, 0.0534], ["Ga", 0.9999, 0.8336, 0.0536], ["Ga", 0.9999, 0.3317, 0.0527], ["N", 0.0, 0.5, 0.0672], ["N", 0.1667, 0.8333, 0.0672], ["N", 0.0, 0.0, 0.0672], ["N", 0.1667, 0.3333, 0.0672], ["N", 0.3333, 0.6667, 0.0672], ["N", 0.3333, 0.1667, 0.0672], ["N", 0.5, 0.5, 0.0672], ["N", 0.6667, 0.8333, 0.0672], ["N", 0.5, 0.0, 0.0672], ["N", 0.6667, 0.3333, 0.0672], ["N", 0.8333, 0.6667, 0.0672], ["N", 0.8333, 0.1667, 0.0672], ["Ga", 0.0, 0.5, 0.1078], ["Ga", 0.1667, 0.8333, 0.1078], ["Ga", 0.0, 0.0, 0.1078], ["Ga", 0.1667, 0.3333, 0.1078], ["Ga", 0.3333, 0.6667, 0.1078], ["Ga", 0.3333, 0.1667, 0.1078], ["Ga", 0.5, 0.5, 0.1078], ["Ga", 0.6667, 0.8333, 0.1078], ["Ga", 0.5, 0.0, 0.1078], ["Ga", 0.6667, 0.3333, 0.1078], ["Ga", 0.8333, 0.6667, 0.1078], ["Ga", 0.8333, 0.1667, 0.1078], ["N", 0.1667, 0.6667, 0.1211], ["N", 0.3333, 1.0, 0.1211], ["N", 0.1667, 0.1667, 0.1211], ["N", 0.3333, 0.5, 0.1211], ["N", 0.5, 0.8333, 0.1211], ["N", 0.5, 0.3333, 0.1211], ["N", 0.6667, 0.6667, 0.1211], ["N", 0.8333, 1.0, 0.1211], ["N", 0.6667, 0.1667, 0.1211], ["N", 0.8333, 0.5, 0.1211], ["N", 0.0, 0.8333, 0.1211], ["N", 1.0, 0.3333, 0.1211], ["Ga", 0.1667, 0.6667, 0.1617], ["Ga", 0.3333, 1.0, 0.1617], ["Ga", 0.1667, 0.1667, 0.1617], ["Ga", 0.3333, 0.5, 0.1617], ["Ga", 0.5, 0.8333, 0.1617], ["Ga", 0.5, 0.3333, 0.1617], ["Ga", 0.6667, 0.6667, 0.1617], ["Ga", 0.8333, 1.0, 0.1617], ["Ga", 0.6667, 0.1667, 0.1617], ["Ga", 0.8333, 0.5, 0.1617], ["Ga", 0.0, 0.8333, 0.1617], ["Ga", 1.0, 0.3333, 0.1617], ["N", 0.0, 0.5, 0.175], ["N", 0.1667, 0.8333, 0.175], ["N", 0.0, 0.0, 0.175], ["N", 0.1667, 0.3333, 0.175], ["N", 0.3333, 0.6667, 0.175], ["N", 0.3333, 0.1667, 0.175], ["N", 0.5, 0.5, 0.175], ["N", 0.6667, 0.8333, 0.175], ["N", 0.5, 0.0, 0.175], ["N", 0.6667, 0.3333, 0.175], ["N", 0.8333, 0.6667, 0.175], ["N", 0.8333, 0.1667, 0.175], ["Ga", 0.0, 0.5, 0.2157], ["Ga", 0.1667, 0.8333, 0.2157], ["Ga", 0.0, 0.0, 0.2157], ["Ga", 0.1667, 0.3333, 0.2157], ["Ga", 0.3333, 0.6667, 0.2157], ["Ga", 0.3333, 0.1667, 0.2157], ["Ga", 0.5, 0.5, 0.2157], ["Ga", 0.6667, 0.8333, 0.2157], ["Ga", 0.5, 0.0, 0.2157], ["Ga", 0.6667, 0.3333, 0.2157], ["Ga", 0.8333, 0.6667, 0.2157], ["Ga", 0.8333, 0.1667, 0.2157], ["N", 0.1667, 0.6667, 0.2289], ["N", 0.3333, 1.0, 0.2289], ["N", 0.1667, 0.1667, 0.2289], ["N", 0.3333, 0.5, 0.2289], ["N", 0.5, 0.8333, 0.2289], ["N", 0.5, 0.3333, 0.2289], ["N", 0.6667, 0.6667, 0.2289], ["N", 0.8333, 1.0, 0.2289], ["N", 0.6667, 0.1667, 0.2289], ["N", 0.8333, 0.5, 0.2289], ["N", 0.0, 0.8333, 0.2289], ["N", 1.0, 0.3333, 0.2289], ["H", 0.3333, 1.0, 0.2501], ["H", 0.1667, 0.1667, 0.2501], ["H", 0.3333, 0.5, 0.2501], ["H", 0.5, 0.8333, 0.2501], ["H", 0.6667, 0.6667, 0.2501], ["H", 0.6667, 0.1667, 0.2501], ["H", 0.8333, 0.5, 0.2501], ["H", 0.0, 0.8333, 0.2501], ["H", 1.0, 0.3333, 0.2501], ["O", 0.7117, 0.7443, 0.678], ["Al", 0.0097, 0.41, 0.8351], ["O", 0.1399, 0.9482, 0.922], ["Al", 0.4332, 0.1189, 0.8466], ["Mg", 0.5768, 0.5701, 0.8327], ["Mg", 0.8526, 0.5121, 0.9426], ["O", 0.2128, 0.1218, 0.7643], ["N", 0.0256, 0.5227, 0.6206], ["N", 0.852, 0.6843, 0.9582], ["Mg", 0.3365, 0.3022, 0.6881], ["O", 0.1148, 0.1439, 0.8447], ["N", 0.0511, 0.4061, 0.8725], ["N", 0.5634, 0.1533, 0.6691], ["O", 0.7085, 0.7997, 0.7708], ["O", 0.0026, 0.0153, 0.6232], ["Mg", 0.8489, 0.8828, 0.8015], ["O", 0.8463, 0.2173, 0.924], ["N", 0.8312, 0.241, 0.834], ["Mg", 0.0172, 0.0158, 0.7506], ["Mg", 0.3129, 0.3339, 0.7578], ["O", 0.201, 0.4196, 0.7564], ["Mg", 0.3799, 0.0417, 0.6413], ["N", 0.6503, 0.9905, 0.9719], ["Mg", 0.0011, 0.1199, 0.6932], ["Mg", 0.889, 0.0705, 0.9094], ["Mg", 0.9971, 0.3517, 0.6407], ["Mg", 0.5575, 0.5703, 0.6926], ["O", 0.4961, 0.8399, 0.6769], ["Mg", 0.4175, 0.6556, 0.8871], ["O", 0.6793, 0.0503, 0.719], ["O", 0.3263, 0.6721, 0.721], ["Mg", 0.0107, 0.8334, 0.642], ["Mg", 0.478, 0.0463, 0.7915], ["N", 0.6934, 0.8633, 0.622], ["N", 0.3416, 0.6733, 0.6226], ["Mg", 0.1225, 0.0183, 0.8798], ["Mg", 0.3669, 0.5388, 0.9458], ["Mg", 0.1887, 0.3394, 0.8817], ["Mg", 0.8219, 0.2215, 0.6951], ["N", 0.3514, 0.5019, 0.6808], ["O", 0.0909, 0.1603, 0.9032], ["O", 0.1804, 0.7289, 0.8585], ["O", 0.8459, 0.1788, 0.6192], ["O", 0.9941, 0.0001, 0.96], ["Mg", 0.6837, 0.6912, 0.6383], ["O", 0.5613, 0.4071, 0.6754], ["Mg", 0.1437, 0.9383, 0.7008], ["Al", 0.1011, 0.5865, 0.8854], ["Mg", 0.6625, 0.1438, 0.9445], ["Mg", 0.6348, 0.0358, 0.8592], ["O", 0.8448, 0.6775, 0.6226], ["O", 0.3243, 0.1459, 0.9616], ["O", 0.0155, 0.2932, 0.7059], ["N", 0.4555, 0.4616, 0.7894], ["O", 0.3808, 0.7255, 0.8016], ["O", 0.9657, 0.82, 0.8645], ["O", 0.6771, 0.3258, 0.96], ["Mg", 0.1639, 0.1632, 0.9411], ["O", 0.6966, 0.6043, 0.8718], ["O", 0.1844, 0.654, 0.6707], ["Al", 0.6689, 0.3318, 0.6823], ["Mg", 0.7943, 0.1468, 0.7973], ["O", 0.0472, 0.5877, 0.7216], ["Mg", 0.1772, 0.4672, 0.7186], ["O", 0.4636, 0.2958, 0.9123], ["Al", 0.3523, 0.6699, 0.6854], ["O", 0.1591, 0.315, 0.6256], ["O", 0.8426, 0.0778, 0.6677], ["O", 0.355, 0.6904, 0.9653], ["Mg", 0.3235, 0.8561, 0.8898], ["Mg", 0.9733, 0.745, 0.7686], ["O", 0.3892, 0.2841, 0.7257], ["N", 0.9146, 0.5468, 0.8991], ["N", 0.8615, 0.4223, 0.6713], ["Mg", 0.5887, 0.3832, 0.735], ["Mg", 0.5775, 0.8199, 0.7957], ["Al", 0.4697, 0.1495, 0.8994], ["Mg", 0.9426, 0.1486, 0.8482], ["Mg", 0.7022, 0.9127, 0.6904], ["Mg", 0.3589, 0.7915, 0.8368], ["O", 0.5085, 0.0068, 0.6187], ["Mg", 0.8817, 0.4554, 0.7403], ["O", 0.8745, 0.9634, 0.7188], ["O", 0.6268, 0.012, 0.7779], ["Al", 0.9715, 0.8514, 0.9402], ["N", 0.1903, 0.3472, 0.9566], ["N", 0.4523, 0.0157, 0.9258], ["Mg", 0.678, 0.6751, 0.9391], ["Al", 0.8419, 0.0235, 0.6332], ["Mg", 0.3018, 0.5363, 0.7895], ["O", 0.8202, 0.5593, 0.7661], ["N", 0.3631, 0.1836, 0.8202], ["Mg", 0.3399, 0.4998, 0.638], ["Mg", 0.6454, 0.6071, 0.766], ["N", 0.5174, 0.2159, 0.767], ["Mg", 0.8156, 0.4398, 0.7952], ["Mg", 0.8418, 0.7604, 0.7098], ["O", 0.6536, 0.419, 0.8172], ["O", 0.5277, 0.6929, 0.9222], ["Mg", 0.4989, 0.3251, 0.951], ["N", 0.6003, 0.2116, 0.8715], ["Al", 0.4961, 0.317, 0.7975], ["Mg", 0.0354, 0.2975, 0.7766], ["Al", 0.866, 0.678, 0.8882], ["Mg", 0.8552, 0.3287, 0.8908], ["Mg", 0.7363, 0.3603, 0.8454], ["Mg", 0.5243, 0.4363, 0.8841], ["O", 0.6765, 0.3443, 0.6185], ["N", 0.9323, 0.0809, 0.783], ["N", 0.3316, 0.1778, 0.6231], ["O", 0.4725, 0.9989, 0.8297], ["Mg", 0.768, 0.8224, 0.8654], ["O", 0.7993, 0.0116, 0.8734], ["Mg", 0.8469, 0.5041, 0.6337], ["Al", 0.1716, 0.1585, 0.6382], ["O", 0.9475, 0.5295, 0.8261], ["Al", 0.0098, 0.5945, 0.6856], ["O", 0.5161, 0.5159, 0.6218], ["O", 0.1962, 0.8372, 0.9641], ["Mg", 0.513, 0.8464, 0.6356], ["O", 0.845, 0.8044, 0.9118], ["Al", 0.289, 0.9866, 0.9434], ["N", 0.3249, 0.9732, 0.7228], ["O", 0.0075, 0.5018, 0.9609], ["Mg", 0.1529, 0.0653, 0.8063], ["O", 0.6569, 0.5809, 0.7266], ["N", 0.1631, 0.1085, 0.6753], ["O", 0.4784, 0.8408, 0.8704], ["O", 0.7121, 0.3234, 0.719], ["Mg", 0.515, 0.3463, 0.6357], ["O", 0.687, 0.7831, 0.8272], ["O", 0.1352, 0.4004, 0.8126], ["N", 0.2496, 0.66, 0.9099], ["O", 0.32, 0.0402, 0.8763], ["Al", 0.3533, 0.1234, 0.7439], ["O", 0.1831, 0.8378, 0.6247], ["Mg", 0.6713, 0.1746, 0.6341], ["Mg", 0.4865, 0.8374, 0.9388], ["Mg", 0.0306, 0.7351, 0.8358], ["O", 0.52, 0.5063, 0.9611], ["N", 0.3867, 0.4691, 0.8632], ["Mg", 0.2849, 0.3257, 0.8312], ["Mg", 0.4971, 0.0019, 0.6988], ["O", 0.0191, 0.8476, 0.7353], ["Mg", 0.7535, 0.9722, 0.7499], ["Mg", 0.6652, 0.1724, 0.7486], ["Mg", 0.2283, 0.7652, 0.7297], ["O", 0.9985, 0.7531, 0.6802], ["Mg", 0.1825, 0.668, 0.9478], ["Al", 0.1843, 0.6728, 0.6332], ["O", 0.0173, 0.8507, 0.8031], ["Mg", 0.0254, 0.3528, 0.9424], ["O", 0.855, 0.3138, 0.77]]}, "structure_after_r2scan": {"lattice_angstrom": [[9.567, 5.524, 0.0], [-9.567, 5.524, 0.0], [0.0, 0.0, 48.173]], "sites_fractional": [["Ga", 0.0091, 0.5064, 0.5827], ["Ga", 0.1745, 0.8365, 0.5837], ["Ga", 0.0028, 0.0025, 0.5816], ["Ga", 0.1668, 0.3318, 0.584], ["Ga", 0.3383, 0.6683, 0.5837], ["Ga", 0.3359, 0.1692, 0.5841], ["Ga", 0.5047, 0.5044, 0.5823], ["Ga", 0.6711, 0.8387, 0.5832], ["Ga", 0.5009, 0.9983, 0.5803], ["Ga", 0.6702, 0.3369, 0.5799], ["Ga", 0.837, 0.6691, 0.5829], ["Ga", 0.8385, 0.1723, 0.58], ["N", 0.1741, 0.6737, 0.5686], ["N", 0.3349, 0.0029, 0.5692], ["N", 0.1683, 0.1683, 0.5695], ["N", 0.3336, 0.4974, 0.57], ["N", 0.5039, 0.8333, 0.5683], ["N", 0.5017, 0.336, 0.5689], ["N", 0.6718, 0.6706, 0.5693], ["N", 0.839, 0.0046, 0.5685], ["N", 0.6697, 0.1685, 0.5683], ["N", 0.8389, 0.5048, 0.5688], ["N", 0.0056, 0.8363, 0.5706], ["N", 0.0063, 0.3374, 0.5689], ["Ga", 0.1682, 0.6681, 0.5288], ["Ga", 0.3328, 0.0002, 0.5288], ["Ga", 0.1673, 0.1676, 0.5289], ["Ga", 0.3329, 0.4996, 0.5292], ["Ga", 0.5001, 0.8325, 0.5285], ["Ga", 0.4994, 0.3335, 0.5286], ["Ga", 0.6673, 0.6672, 0.5289], ["Ga", 0.8336, 0.9999, 0.5283], ["Ga", 0.6668, 0.1666, 0.5279], ["Ga", 0.8347, 0.5013, 0.5285], ["Ga", 0.0011, 0.8334, 0.5291], ["Ga", 0.0018, 0.3346, 0.5285], ["N", 0.0, 0.5, 0.5152], ["N", 0.1667, 0.8333, 0.5152], ["N", 0.0, 0.0, 0.5152], ["N", 0.1667, 0.3333, 0.5152], ["N", 0.3333, 0.6667, 0.5152], ["N", 0.3333, 0.1667, 0.5152], ["N", 0.5, 0.5, 0.5152], ["N", 0.6667, 0.8333, 0.5152], ["N", 0.5, 0.0, 0.5152], ["N", 0.6667, 0.3333, 0.5152], ["N", 0.8333, 0.6667, 0.5152], ["N", 0.8333, 0.1667, 0.5152], ["Ga", 0.0, 0.5, 0.4746], ["Ga", 0.1667, 0.8333, 0.4746], ["Ga", 0.0, 0.0, 0.4746], ["Ga", 0.1667, 0.3333, 0.4746], ["Ga", 0.3333, 0.6667, 0.4746], ["Ga", 0.3333, 0.1667, 0.4746], ["Ga", 0.5, 0.5, 0.4746], ["Ga", 0.6667, 0.8333, 0.4746], ["Ga", 0.5, 0.0, 0.4746], ["Ga", 0.6667, 0.3333, 0.4746], ["Ga", 0.8333, 0.6667, 0.4746], ["Ga", 0.8333, 0.1667, 0.4746], ["N", 0.1667, 0.6667, 0.4613], ["N", 0.3333, 1.0, 0.4613], ["N", 0.1667, 0.1667, 0.4613], ["N", 0.3333, 0.5, 0.4613], ["N", 0.5, 0.8333, 0.4613], ["N", 0.5, 0.3333, 0.4613], ["N", 0.6667, 0.6667, 0.4613], ["N", 0.8333, 1.0, 0.4613], ["N", 0.6667, 0.1667, 0.4613], ["N", 0.8333, 0.5, 0.4613], ["N", 0.0, 0.8333, 0.4613], ["N", 1.0, 0.3333, 0.4613], ["Ga", 0.1667, 0.6667, 0.4207], ["Ga", 0.3333, 1.0, 0.4207], ["Ga", 0.1667, 0.1667, 0.4207], ["Ga", 0.3333, 0.5, 0.4207], ["Ga", 0.5, 0.8333, 0.4207], ["Ga", 0.5, 0.3333, 0.4207], ["Ga", 0.6667, 0.6667, 0.4207], ["Ga", 0.8333, 1.0, 0.4207], ["Ga", 0.6667, 0.1667, 0.4207], ["Ga", 0.8333, 0.5, 0.4207], ["Ga", 0.0, 0.8333, 0.4207], ["Ga", 1.0, 0.3333, 0.4207], ["N", 0.0, 0.5, 0.4074], ["N", 0.1667, 0.8333, 0.4074], ["N", 0.0, 0.0, 0.4074], ["N", 0.1667, 0.3333, 0.4074], ["N", 0.3333, 0.6667, 0.4074], ["N", 0.3333, 0.1667, 0.4074], ["N", 0.5, 0.5, 0.4074], ["N", 0.6667, 0.8333, 0.4074], ["N", 0.5, 0.0, 0.4074], ["N", 0.6667, 0.3333, 0.4074], ["N", 0.8333, 0.6667, 0.4074], ["N", 0.8333, 0.1667, 0.4074], ["Ga", 0.0, 0.5, 0.3668], ["Ga", 0.1667, 0.8333, 0.3668], ["Ga", 0.0, 0.0, 0.3668], ["Ga", 0.1667, 0.3333, 0.3668], ["Ga", 0.3333, 0.6667, 0.3668], ["Ga", 0.3333, 0.1667, 0.3668], ["Ga", 0.5, 0.5, 0.3668], ["Ga", 0.6667, 0.8333, 0.3668], ["Ga", 0.5, 0.0, 0.3668], ["Ga", 0.6667, 0.3333, 0.3668], ["Ga", 0.8333, 0.6667, 0.3668], ["Ga", 0.8333, 0.1667, 0.3668], ["N", 0.1667, 0.6667, 0.3535], ["N", 0.3333, 1.0, 0.3535], ["N", 0.1667, 0.1667, 0.3535], ["N", 0.3333, 0.5, 0.3535], ["N", 0.5, 0.8333, 0.3535], ["N", 0.5, 0.3333, 0.3535], ["N", 0.6667, 0.6667, 0.3535], ["N", 0.8333, 1.0, 0.3535], ["N", 0.6667, 0.1667, 0.3535], ["N", 0.8333, 0.5, 0.3535], ["N", 0.0, 0.8333, 0.3535], ["N", 1.0, 0.3333, 0.3535], ["H", 0.3333, 1.0, 0.3323], ["H", 0.1667, 0.1667, 0.3323], ["H", 0.3333, 0.5, 0.3323], ["H", 0.5, 0.8333, 0.3323], ["H", 0.6667, 0.6667, 0.3323], ["H", 0.6667, 0.1667, 0.3323], ["H", 0.8333, 0.5, 0.3323], ["H", 0.0, 0.8333, 0.3323], ["H", 1.0, 0.3333, 0.3323], ["Ga", 0.992, 0.4933, 0.0005], ["Ga", 0.1657, 0.8288, 0.0021], ["Ga", 0.9952, 0.9963, 0.9996], ["Ga", 0.1651, 0.3308, 0.9954], ["Ga", 0.3297, 0.6638, 0.0031], ["Ga", 0.3258, 0.1581, 0.0011], ["Ga", 0.4992, 0.5034, 0.9994], ["Ga", 0.6596, 0.8484, 0.9998], ["Ga", 0.5099, 0.9936, 0.001], ["Ga", 0.6655, 0.333, 0.0], ["Ga", 0.8328, 0.6712, 0.9971], ["Ga", 0.8143, 0.1479, 0.0008], ["N", 0.1587, 0.6586, 0.0143], ["N", 0.3387, 0.9971, 0.0129], ["N", 0.1623, 0.1638, 0.0126], ["N", 0.3291, 0.4943, 0.0131], ["N", 0.492, 0.8262, 0.0168], ["N", 0.4958, 0.3313, 0.0118], ["N", 0.6648, 0.6749, 0.0113], ["N", 0.8333, 0.9968, 0.0146], ["N", 0.6636, 0.1697, 0.0148], ["N", 0.8285, 0.5012, 0.0128], ["N", 0.0001, 0.8334, 0.0133], ["N", 0.9904, 0.3223, 0.011], ["Ga", 0.1656, 0.6655, 0.0545], ["Ga", 0.3349, 0.9998, 0.0538], ["Ga", 0.1654, 0.1669, 0.0532], ["Ga", 0.3325, 0.4983, 0.0535], ["Ga", 0.4995, 0.8325, 0.0557], ["Ga", 0.4997, 0.3334, 0.0533], ["Ga", 0.6667, 0.6686, 0.0527], ["Ga", 0.8337, 0.9994, 0.0546], ["Ga", 0.6666, 0.1677, 0.0547], ["Ga", 0.8329, 0.5009, 0.0534], ["Ga", 0.9992, 0.8332, 0.0536], ["Ga", 0.9993, 0.3314, 0.0527], ["N", 0.0, 0.5, 0.0672], ["N", 0.1667, 0.8333, 0.0672], ["N", 0.0, 0.0, 0.0672], ["N", 0.1667, 0.3333, 0.0672], ["N", 0.3333, 0.6667, 0.0672], ["N", 0.3333, 0.1667, 0.0672], ["N", 0.5, 0.5, 0.0672], ["N", 0.6667, 0.8333, 0.0672], ["N", 0.5, 0.0, 0.0672], ["N", 0.6667, 0.3333, 0.0672], ["N", 0.8333, 0.6667, 0.0672], ["N", 0.8333, 0.1667, 0.0672], ["Ga", 0.0, 0.5, 0.1078], ["Ga", 0.1667, 0.8333, 0.1078], ["Ga", 0.0, 0.0, 0.1078], ["Ga", 0.1667, 0.3333, 0.1078], ["Ga", 0.3333, 0.6667, 0.1078], ["Ga", 0.3333, 0.1667, 0.1078], ["Ga", 0.5, 0.5, 0.1078], ["Ga", 0.6667, 0.8333, 0.1078], ["Ga", 0.5, 0.0, 0.1078], ["Ga", 0.6667, 0.3333, 0.1078], ["Ga", 0.8333, 0.6667, 0.1078], ["Ga", 0.8333, 0.1667, 0.1078], ["N", 0.1667, 0.6667, 0.1211], ["N", 0.3333, 1.0, 0.1211], ["N", 0.1667, 0.1667, 0.1211], ["N", 0.3333, 0.5, 0.1211], ["N", 0.5, 0.8333, 0.1211], ["N", 0.5, 0.3333, 0.1211], ["N", 0.6667, 0.6667, 0.1211], ["N", 0.8333, 1.0, 0.1211], ["N", 0.6667, 0.1667, 0.1211], ["N", 0.8333, 0.5, 0.1211], ["N", 0.0, 0.8333, 0.1211], ["N", 1.0, 0.3333, 0.1211], ["Ga", 0.1667, 0.6667, 0.1617], ["Ga", 0.3333, 1.0, 0.1617], ["Ga", 0.1667, 0.1667, 0.1617], ["Ga", 0.3333, 0.5, 0.1617], ["Ga", 0.5, 0.8333, 0.1617], ["Ga", 0.5, 0.3333, 0.1617], ["Ga", 0.6667, 0.6667, 0.1617], ["Ga", 0.8333, 1.0, 0.1617], ["Ga", 0.6667, 0.1667, 0.1617], ["Ga", 0.8333, 0.5, 0.1617], ["Ga", 0.0, 0.8333, 0.1617], ["Ga", 1.0, 0.3333, 0.1617], ["N", 0.0, 0.5, 0.175], ["N", 0.1667, 0.8333, 0.175], ["N", 0.0, 0.0, 0.175], ["N", 0.1667, 0.3333, 0.175], ["N", 0.3333, 0.6667, 0.175], ["N", 0.3333, 0.1667, 0.175], ["N", 0.5, 0.5, 0.175], ["N", 0.6667, 0.8333, 0.175], ["N", 0.5, 0.0, 0.175], ["N", 0.6667, 0.3333, 0.175], ["N", 0.8333, 0.6667, 0.175], ["N", 0.8333, 0.1667, 0.175], ["Ga", 0.0, 0.5, 0.2157], ["Ga", 0.1667, 0.8333, 0.2157], ["Ga", 0.0, 0.0, 0.2157], ["Ga", 0.1667, 0.3333, 0.2157], ["Ga", 0.3333, 0.6667, 0.2157], ["Ga", 0.3333, 0.1667, 0.2157], ["Ga", 0.5, 0.5, 0.2157], ["Ga", 0.6667, 0.8333, 0.2157], ["Ga", 0.5, 0.0, 0.2157], ["Ga", 0.6667, 0.3333, 0.2157], ["Ga", 0.8333, 0.6667, 0.2157], ["Ga", 0.8333, 0.1667, 0.2157], ["N", 0.1667, 0.6667, 0.2289], ["N", 0.3333, 1.0, 0.2289], ["N", 0.1667, 0.1667, 0.2289], ["N", 0.3333, 0.5, 0.2289], ["N", 0.5, 0.8333, 0.2289], ["N", 0.5, 0.3333, 0.2289], ["N", 0.6667, 0.6667, 0.2289], ["N", 0.8333, 1.0, 0.2289], ["N", 0.6667, 0.1667, 0.2289], ["N", 0.8333, 0.5, 0.2289], ["N", 0.0, 0.8333, 0.2289], ["N", 1.0, 0.3333, 0.2289], ["H", 0.3333, 1.0, 0.2501], ["H", 0.1667, 0.1667, 0.2501], ["H", 0.3333, 0.5, 0.2501], ["H", 0.5, 0.8333, 0.2501], ["H", 0.6667, 0.6667, 0.2501], ["H", 0.6667, 0.1667, 0.2501], ["H", 0.8333, 0.5, 0.2501], ["H", 0.0, 0.8333, 0.2501], ["H", 1.0, 0.3333, 0.2501], ["O", 0.7102, 0.7317, 0.6774], ["Al", 0.0014, 0.4068, 0.832], ["O", 0.1219, 0.9431, 0.9228], ["Al", 0.3986, 0.0929, 0.846], ["Mg", 0.59, 0.5565, 0.8293], ["Mg", 0.8371, 0.506, 0.9432], ["O", 0.209, 0.1096, 0.7638], ["N", 0.0213, 0.5161, 0.6209], ["N", 0.8364, 0.6782, 0.9584], ["Mg", 0.3364, 0.2904, 0.6884], ["O", 0.0787, 0.1163, 0.8447], ["N", 0.0093, 0.3821, 0.8709], ["N", 0.5607, 0.138, 0.6691], ["O", 0.7064, 0.7846, 0.7698], ["O", 0.0, 0.0109, 0.6229], ["Mg", 0.8434, 0.8707, 0.8009], ["O", 0.826, 0.2116, 0.9244], ["N", 0.824, 0.2418, 0.8273], ["Mg", 0.0143, 0.9925, 0.7508], ["Mg", 0.3107, 0.3223, 0.7571], ["O", 0.194, 0.403, 0.7564], ["Mg", 0.378, 0.0367, 0.6418], ["N", 0.6407, 0.9843, 0.9717], ["Mg", 0.9983, 0.109, 0.6931], ["Mg", 0.8625, 0.0624, 0.9092], ["Mg", 0.9937, 0.3465, 0.6421], ["Mg", 0.5564, 0.5565, 0.6919], ["O", 0.491, 0.8248, 0.6771], ["Mg", 0.3966, 0.6377, 0.8882], ["O", 0.6761, 0.0326, 0.7187], ["O", 0.3172, 0.6589, 0.7215], ["Mg", 0.0085, 0.8264, 0.6424], ["Mg", 0.4637, 0.0091, 0.7896], ["N", 0.6895, 0.8583, 0.6218], ["N", 0.3381, 0.6664, 0.6224], ["Mg", 0.0977, 0.009, 0.8788], ["Mg", 0.3486, 0.5317, 0.9449], ["Mg", 0.1603, 0.3456, 0.887], ["Mg", 0.8124, 0.2049, 0.6946], ["N", 0.3506, 0.491, 0.6807], ["O", 0.0635, 0.152, 0.9038], ["O", 0.1551, 0.7079, 0.8597], ["O", 0.844, 0.1738, 0.6195], ["O", 0.9766, 0.991, 0.9608], ["Mg", 0.6809, 0.6859, 0.6377], ["O", 0.5532, 0.391, 0.6745], ["Mg", 0.1413, 0.9278, 0.7011], ["Al", 0.0694, 0.5629, 0.8854], ["Mg", 0.6454, 0.1367, 0.9449], ["Mg", 0.5991, 0.0004, 0.8608], ["O", 0.8424, 0.6723, 0.6224], ["O", 0.3101, 0.1383, 0.9616], ["O", 0.0103, 0.2844, 0.7034], ["N", 0.4603, 0.4549, 0.7873], ["O", 0.3714, 0.71, 0.8009], ["O", 0.9436, 0.8025, 0.8639], ["O", 0.6618, 0.3182, 0.9604], ["Mg", 0.1425, 0.1516, 0.941], ["O", 0.6729, 0.5916, 0.8718], ["O", 0.1795, 0.6405, 0.6709], ["Al", 0.6599, 0.3166, 0.6825], ["Mg", 0.7891, 0.1239, 0.7949], ["O", 0.0397, 0.5704, 0.7215], ["Mg", 0.1662, 0.4544, 0.7192], ["O", 0.4575, 0.2817, 0.9113], ["Al", 0.348, 0.6562, 0.6863], ["O", 0.157, 0.3091, 0.6254], ["O", 0.8379, 0.0634, 0.6677], ["O", 0.3417, 0.6843, 0.9654], ["Mg", 0.2943, 0.8305, 0.89], ["Mg", 0.9606, 0.7151, 0.7697], ["O", 0.3914, 0.2716, 0.7259], ["N", 0.8922, 0.5364, 0.9005], ["N", 0.8534, 0.4115, 0.6715], ["Mg", 0.5898, 0.3706, 0.7375], ["Mg", 0.5681, 0.7961, 0.7942], ["Al", 0.4507, 0.1282, 0.8991], ["Mg", 0.9241, 0.1544, 0.8506], ["Mg", 0.6988, 0.8976, 0.69], ["Mg", 0.3318, 0.7642, 0.8362], ["O", 0.5042, 0.0004, 0.6184], ["Mg", 0.8727, 0.4342, 0.7393], ["O", 0.8769, 0.9478, 0.7181], ["O", 0.6185, 0.9872, 0.7771], ["Al", 0.9528, 0.8445, 0.9401], ["N", 0.1739, 0.3391, 0.9563], ["N", 0.432, 0.9985, 0.9266], ["Mg", 0.6616, 0.6674, 0.9386], ["Al", 0.8392, 0.0175, 0.6331], ["Mg", 0.2978, 0.5189, 0.7896], ["O", 0.802, 0.5291, 0.7654], ["N", 0.3457, 0.1864, 0.8229], ["Mg", 0.3369, 0.4931, 0.6381], ["Mg", 0.6414, 0.5939, 0.7642], ["N", 0.508, 0.1935, 0.7691], ["Mg", 0.8096, 0.4122, 0.7949], ["Mg", 0.84, 0.7438, 0.7093], ["O", 0.6465, 0.4047, 0.8176], ["O", 0.5137, 0.6918, 0.923], ["Mg", 0.4839, 0.3165, 0.95], ["N", 0.5815, 0.1761, 0.872], ["Al", 0.4836, 0.3018, 0.7982], ["Mg", 0.0294, 0.2802, 0.7766], ["Al", 0.8432, 0.6642, 0.8879], ["Mg", 0.8179, 0.3193, 0.8916], ["Mg", 0.6913, 0.2972, 0.8418], ["Mg", 0.4978, 0.4236, 0.8839], ["O", 0.6729, 0.3378, 0.6184], ["N", 0.9303, 0.064, 0.7816], ["N", 0.3291, 0.1718, 0.6229], ["O", 0.4352, 0.974, 0.8286], ["Mg", 0.7539, 0.8139, 0.8642], ["O", 0.7737, 0.0004, 0.873], ["Mg", 0.8417, 0.4974, 0.6343], ["Al", 0.1691, 0.1523, 0.6383], ["O", 0.9704, 0.5394, 0.8182], ["Al", 0.0045, 0.581, 0.6856], ["O", 0.5138, 0.5115, 0.6212], ["O", 0.1815, 0.8274, 0.9642], ["Mg", 0.5085, 0.8401, 0.6359], ["O", 0.827, 0.7949, 0.9116], ["Al", 0.271, 0.9774, 0.9437], ["N", 0.3216, 0.9606, 0.7229], ["O", 0.9918, 0.4947, 0.9617], ["Mg", 0.1337, 0.0598, 0.8059], ["O", 0.6577, 0.5662, 0.7252], ["N", 0.1608, 0.0972, 0.675], ["O", 0.4467, 0.8154, 0.8704], ["O", 0.7002, 0.3025, 0.7189], ["Mg", 0.5115, 0.3419, 0.635], ["O", 0.6792, 0.7683, 0.826], ["O", 0.1329, 0.385, 0.8135], ["N", 0.2161, 0.6184, 0.9102], ["O", 0.2963, 0.0209, 0.8769], ["Al", 0.35, 0.1097, 0.7444], ["O", 0.1798, 0.8305, 0.6247], ["Mg", 0.6675, 0.1676, 0.6339], ["Mg", 0.4806, 0.8362, 0.9409], ["Mg", 0.0174, 0.7244, 0.8349], ["O", 0.5043, 0.4978, 0.9604], ["N", 0.349, 0.4505, 0.868], ["Mg", 0.2534, 0.3069, 0.8364], ["Mg", 0.492, 0.9862, 0.6988], ["O", 0.0156, 0.8225, 0.7363], ["Mg", 0.7544, 0.9574, 0.7489], ["Mg", 0.6558, 0.1518, 0.7482], ["Mg", 0.2178, 0.7521, 0.7302], ["O", 0.9966, 0.7417, 0.6801], ["Mg", 0.1674, 0.6577, 0.9478], ["Al", 0.181, 0.6656, 0.6336], ["O", 0.0075, 0.8374, 0.8023], ["Mg", 0.0093, 0.3487, 0.9419], ["O", 0.8485, 0.29, 0.7671]]}, "definitions": "The barrier for holes is the channel's valence edge less the insulator's, and that for electrons is the insulator's conduction edge less the channel's. By our own rule, the glass's valence edge passes over one filled level for every 20 anions, which in oxides usually puts it 0.2 to 0.7 eV under the highest, and with nitrogen can put it further. Its conduction edge passes over up to as many empty levels that are spread over fewer than ten atoms.", "run_times": ["r²SCAN and HSE06 on the channel's crystal (4 atoms): 11 s on 16 vCPUs (Intel Xeon).", "melt, quench and vibrations of the glass with PET-MAD, 6 runs (137 atoms): 3,003 to 3,242 s each on 4 vCPUs (AMD EPYC).", "r²SCAN relaxation of the glass in the DFT code, 6 runs (137 atoms): 147 to 644 s each on 16 vCPUs (Intel Xeon).", "levels of the glass in the DFT code, once with HSE06 and twice with dielectric-dependent PBE0, 6 runs (137 atoms): 400 to 563 s each on 16 vCPUs (Intel Xeon).", "melt and quench of the insulator on the channel with PET-MAD, 10 runs (321 atoms): 620 to 3,644 s each on 16 vCPUs (AMD EPYC, Intel Xeon).", "r²SCAN relaxation of the stack in the DFT code, 10 runs (411 atoms): 409 to 1,240 s each on 16 vCPUs (Intel Xeon)."]}